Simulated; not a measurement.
{"formula": "La2Cu2O2TeS", "space_group": "P4mm", "property": "point defect", "of": {"defect": "N on Te's site"}, "method": {"name": "r²SCAN supercell at one k-point, searched from several starting structures in PBEsol, corrected for its size, and set against HSE06's band edges", "program": "VASP 6.6.1, with our DFT code for the band edges and the permittivity, and pydefect 0.10.1 for the correction", "known_error": "Twenty-four acceptors' levels were 0.26 eV from measured ones on average, and mostly too deep; formation energies were 0.5 eV off for Schottky and Frenkel pairs, nearly all in halides, and a like calculation of neutral oxygen vacancies was 0.8 eV off."}, "notes": ["Charges from +1 to −1 were calculated, in a supercell of 64 atoms whose images lie 11.5 Å apart. There, at one mean-value k-point, away from Γ, VASP relaxed twelve defect structures with PBEsol, and then, with r²SCAN, the best at each charge that the defect held. A relaxation stops, often at its first step in the second functional, once it is predicted to gain under 4 meV more in the first or 8 meV in the second, and that gain is counted. One that runs out of steps may have up to 50 meV left. The size correction (after Kumagai and Oba) uses a static permittivity of 17 to 23 by axis.", "N₂ and O₂ are taken as no richer than at 1000 K and 1 bar, and all else is at 0 K.", "Only the nearest neighbours are listed, so longer bonds may be left out.", "The remaining notes are on the crystal's structure and ground state.", "r²SCAN puts Cu's and Ag's filled d levels too high, so such a compound's gap is typically 0.6 to 1.1 eV too narrow, and can close.", "With spin–orbit coupling a gap in r²SCAN is usually too narrow, so it needn't be nearer the real one than the gap without."], "caution": "Some of these results are doubtful; see the notes after them.", "structure": {"cell": {"a": 4.075, "c": 9.011}, "sites": [["La", "1a", 0, 0, 0], ["La", "1b", 0.5, 0.5, 0.2725], ["Cu", "2c", 0.5, 0, 0.6798], ["O", "2c", 0.5, 0, 0.1371], ["Te", "1a", 0, 0, 0.488], ["S", "1b", 0.5, 0.5, 0.8194]], "relaxed_in": "r²SCAN", "starting_structure": "a calculated one from the Open Quantum Materials Database"}, "values": {"host_band_gap_eV": 2.3, "stable_charges": null, "transition_levels": [{"charges": "+1/-1", "above_valence_band_eV": null, "below_conduction_band_eV": null}], "formation_energy_with_fermi_level_at_valence_band_top_eV": {"+1": null, "0": 3.73, "-1": 4.03}, "formation_energy_with_fermi_level_in_mid_gap_eV": 2.87, "growth_for_these_energies": {"favours_the_defect": "most", "chemical_potentials_from_elements_at_0_K_eV": {"N": -1.03, "Te": -0.22}, "in_equilibrium_with": ["the phases into which the crystal would decompose, in its place", "elemental Cu", "N₂ gas at 1000 K and 1 bar", "solid Cu₇Te₄ from OQMD"]}}, "ground_state": {"method": "r²SCAN", "program": "our DFT code", "energy_above_hull_meV_per_atom": 25, "magnetic_order": "none"}, "notes_on_the_results": {"notes": ["Aligned by the mean electrostatic potential, HSE06's valence-band top lies 0.49 eV below r²SCAN's, and its conduction-band bottom 0.20 eV above r²SCAN's, whose gap is 1.62 eV with the supercell's settings. These values leave out spin–orbit coupling, which narrows the ground state's gap by 0.13 eV. Unless it is said below, a deep level stays put while those edges move, so its depth changes by that edge's shift.", "At a charge of −1, it has 3 Cu at 1.85 to 2.04 Å and 3 La at 2.62 to 3.43 Å, where Te had 4 Cu at 2.67 Å and 4 La at 3.47 Å (of which 1 La is now 4.05 Å away and 1 Cu is now 3.38 Å away), and lies 0.7 Å off the site, and one Cu atom has moved 1.7 Å towards the defect's site. At a charge of +1, it has 4 Cu at 1.85 to 2.10 Å, where Te had 4 Cu at 2.67 Å and 4 La at 3.47 Å (of which 4 La are now 4.11 to 4.24 Å away), and lies 1.1 Å off the site, and 3 Cu atoms have moved 0.7 to 0.8 Å off their sites.", "These energies put the crystal 25 meV per atom above its competing phases of other formulas, which is within the functional's error, so it is taken as level with them, which narrows the chemical potentials' range or fixes them.", "The following capture's numbers are only for information, and aren't settled, since its level may in truth be shallow. At a charge of 0 the defect can capture an electron from the conduction-band bottom, which frees 2.00 eV. The atoms then move, by 14.1 amu^½ Å in mass-weighted distance, and give 1.12 eV to phonons, so the emission peaks at 0.88 eV. Of that relaxation, 0.14 eV is the correction for the cell's size, mostly for the ions' polarisation beyond it. The motion and its forces are only those within the cell. By the forces that set off that motion, the phonons' mean energy is 10 meV, and so the Huang–Rhys factor is 112. That makes the band 0.25 eV wide at half its height in the cold, and 0.57 eV at 300 K. The two states' parabolas cross 0.17 eV up, which is the classical barrier to capture without light. Any error in HSE06's gap passes into these energies. This capture is at the level (0/−1), 0.30 eV above the valence-band top and 2.00 eV below the conduction-band bottom. That isn't among the levels above, since the state at a charge of 0 didn't come out stable. In that state, with one unpaired electron and 38% of the atoms' spin on one N, it has 4 Cu at 1.86 to 2.07 Å, where Te had 4 Cu at 2.67 Å and 4 La at 3.47 Å (of which 4 La are now 4.12 to 4.26 Å away), and lies 1.1 Å off the site, and 3 Cu atoms have moved 0.7 to 0.9 Å off their sites.", "Much of the conduction-band bottom lies on La, whose 4f levels r²SCAN misplaces, so the defect's levels are less sure than usual.", "This method gives each carrier all of its band edge's move from r²SCAN to HSE06, or none of it, though a carrier may really take a part. Carriers that several atoms near the defect share are given none, which may leave the calculated state too low at a charge of +1 and 0. So the energy at a charge of +1 turns on that, and isn't settled. That leaves the list of stable charges and the level (+1/−1) unsettled.", "With two or more holes, this defect may have a lower structure than the search found, since the atoms around it can then bond or move in more ways than were tried. So the values that this is likeliest to change aren't given, and the others are for the structures that were found."]}, "run_times": {"this_property": ["Our DFT code, r²SCAN single point (8 atoms, 64 k-points): 10 s on 4 vCPUs (AMD EPYC).", "Our DFT code, HSE06 single point with band energies (8 atoms, 64 k-points, bands at 1 k-point): 45 s on 16 vCPUs (AMD EPYC).", "Our DFT code, r²SCAN single point with band energies (8 atoms, 128 k-points, bands at 4 k-points): 12 s on 4 vCPUs (AMD EPYC).", "Our DFT code, r²SCAN DFPT Γ-point phonons, permittivity and Born charges with their ground state (8 atoms, 100 k-points, 324-point k-mesh for the density and further k-points of its own for the field's response): 37 s on 16 vCPUs (AMD EPYC).", "pydefect, finite-size charge corrections, 12 runs: 1 to 3 s each on 4 vCPUs, summing to 25 s.", "Its runs, timed or not, include those on the perfect crystal, and any on an element, but not those behind its hull of competing phases."]}}